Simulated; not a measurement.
{"formula": "La2YAg5", "space_group": "I4/mmm", "property": "relaxed structure and formation energy", "method": {"name": "r²SCAN", "program": "dft", "known_error": "On alloys and other crystals with few anions or none in our tests, it missed measured formation enthalpies by 0.05 eV per atom and volumes by 1.5% on average. Its competing phases and elements may have used any of our builds. Put on one zero, their energies agreed within 0.13 meV per atom in nine of ten, but about one magnetic run in fifty ended in another state."}, "notes": ["A learned potential took the relaxation's first steps, and DFT finished it. No distortion of lower symmetry was looked for, except any that an order of spins or orbitals brings, so the crystal may be unstable against one.", "The hull is built from a list of measured and predicted phases of these elements, in the same method. Most of those were relaxed by a learned potential and then loosely by DFT, which in a few left the potential's cell as it was.", "In our tests the cohesive energies of 22 transition metals missed by 0.4 eV per atom on average, and a compound carries its elements' errors in proportion.", "The states at the Fermi level are averaged over about 0.1 eV.", "A label such as Ag1 counts that element's sites, in the structure's order.", "The formation energy is relative to double hcp La, hcp Y (ferromagnetic in r²SCAN, unlike the real metal; the moments lower that metal by about 40 meV per Y atom) and fcc Ag.", "Our list of phases has no other structure of this formula, so none was compared."], "values": {"formation_energy_eV_per_atom": -0.205, "energy_above_hull_meV_per_atom": 100, "cohesive_energy_eV_per_atom": 3.5, "band_gap_eV": 0.0, "states_at_fermi_level_per_eV_per_atom": 0.8, "unenhanced_sommerfeld_coefficient_mJ_per_K2_per_mol_of_atoms": 1.88, "density_g_per_cm3": 7.77, "volume_Å3_per_atom": 24.19, "magnetic_order": "none", "dimensions_of_bonding": 3, "is_polar": false, "nearest_neighbours_Å": {"Ag–Ag": 3.01, "Y–Ag": 3.01, "La–Ag": 3.11}, "neighbours": {"La": "9 Ag (4 at 3.11, 1 at 3.28 and 4 at 3.55 Å) and 4 La at 3.71 Å", "Y": "8 Ag at 3.01 Å [cube]", "Ag1": "8 Ag at 3.01 Å and 2 La at 3.28 Å", "Ag2": "2 Y at 3.01 Å, 7 Ag (2 at 3.01, 1 at 3.09 and 4 at 3.65 Å) and 4 La (2 at 3.11 and 2 at 3.55 Å)"}, "shortest_distances_of_other_pairs_Å": {"La–Y": 3.99}, "lowest_mixture_of_other_formulas": [{"formula": "LaAg2", "space_group": "Imma", "share_of_atoms": 0.75, "formation_energy_eV_per_atom": -0.3, "structure_is_from": "the Materials Project"}, {"formula": "YAg", "space_group": "Pm-3m", "share_of_atoms": 0.25, "formation_energy_eV_per_atom": -0.323, "structure_is_from": "the Materials Project"}], "energy_above_that_mixture_meV_per_atom": 100}, "structure": {"cell": {"a": 5.157, "c": 14.552}, "sites": [["La", "4e", 0, 0, 0.2743], ["Y", "2a", 0, 0, 0], ["Ag", "2b", 0, 0, 0.5], ["Ag", "8g", 0, 0.5, 0.1062]], "relaxed_in": "r²SCAN", "before_relaxation": {"source": "a calculated one from the Alexandria database", "space_group": "I4/mmm", "cell": {"a": 5.176, "c": 14.684}, "sites": [["La", "4e", 0, 0, 0.2718], ["Y", "2a", 0, 0, 0], ["Ag", "2b", 0, 0, 0.5], ["Ag", "8g", 0, 0.5, 0.1088]]}}, "notes_on_the_results": {"notes": ["No lower state came from starting with parallel spins. The first, coarse run had moments, which died in the relaxation."]}, "run_times": {"relaxation_and_ground_state": ["The learned potential PET-MAD, first guess at the structure, which DFT may not use (8 atoms): 11 s on 4 vCPUs (Intel Xeon).", "r²SCAN single point, 5 runs (8 atoms): from 11 s (200 k-points, light settings) to 26 s (512 k-points) on 4 vCPUs (Intel Xeon), summing to 96 s.", "r²SCAN relaxation, 2 runs (8 atoms, 243 k-points, spin-polarised, 5 steps): 16 to 19 s each on 16 vCPUs (Intel Xeon).", "r²SCAN single point with band energies (8 atoms, 243 k-points, bands at 128 k-points): 16 s on 16 vCPUs (Intel Xeon).", "Together these used 21 vCPU-minutes."]}}